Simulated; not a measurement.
{"formula": "CaGa4O7", "space_group": "C2/c", "property": "vacancy", "of": {"defect": "O vacancy", "site": ["O", "8f", 0.1136, 0.25, 0.6355], "charge": 0}, "method": {"name": "r²SCAN supercell, relaxed in a fixed cell", "program": "dft", "known_error": "In 25 pure metals the vacancy's energy was 0.3 eV from the measured one on average and up to 1.1 eV off, and O's in twelve oxides 0.8 eV and up to 1.9; no alloy or metallic compound was checked, and of magnetic compounds only two oxides, whose O vacancies were 0.3 and 0.9 eV too high."}, "notes": ["It is in a supercell of 96 atoms that repeats every 10.7 Å.", "In the compound the chemical potential of O is at most its element's, and wherever it is lower, the vacancy costs less by as much.", "Only the neutral defect was calculated, though in a crystal with a gap a charged one may cost less.", "An element's sites are numbered in the order in which the structure lists them.", "The remaining notes are on the crystal's structure and ground state.", "The gap in r²SCAN is typically 20 to 30% too narrow, by our tests."], "structure": {"cell": {"a": 13.113, "b": 9.119, "c": 5.617, "beta": 104.78}, "sites": [["Ca", "4e", 0, 0.2066, 0.25], ["Ga", "8f", 0.121, 0.4365, 0.7447], ["Ga", "8f", 0.16, 0.0852, 0.8134], ["O", "4e", 0, 0.464, 0.25], ["O", "8f", 0.1136, 0.25, 0.6355], ["O", "8f", 0.1141, 0.0659, 0.0935], ["O", "8f", 0.1929, 0.4384, 0.0801]], "relaxed_in": "r²SCAN", "starting_structure": "a measured one from the Crystallography Open Database"}, "values": {"formation_energy_with_its_atom_put_in_its_element_eV": 4.11, "the_same_with_no_atom_moved_eV": 4.92, "element_as": "O₂ molecules", "change_of_net_moment_muB": 0.0}, "ground_state": {"method": "r²SCAN", "program": "dft", "energy_above_hull_meV_per_atom": 0, "magnetic_order": "none"}, "notes_on_the_results": {"notes": ["Of the sites that DFT relaxed, the cheapest is O2.", "Relaxing moves the nearest atoms: 2 Ga by 0.27 Å inwards on average. The only distance that shortens by 0.4 Å or more, to under 3.6 Å, is Ga–Ga, from 3.25 to 2.60 Å.", "The crystal's gap in r²SCAN is 3.33 eV, and the vacancy leaves 2.0 electrons in it, about 0.4 eV above the valence band.", "A learned potential (PET-OMat) gave DFT its first guesses, and found no other low minimum by pushing the atoms around this vacancy. From the undistorted crystal, DFT reached the same energy. Also relaxed: O1, 0.18 eV higher (its largest move is Ga's 0.31 Å, its shortest new contact is Ga–Ga at 2.58 Å and its highest filled level lies about 0.7 eV above the valence band); O3, 0.37 eV higher (its largest move is Ga's 0.33 Å, its shortest new contact is Ga–Ga at 2.65 Å and its highest filled level lies about 0.6 eV above the valence band); O4, 0.65 eV higher (its largest move is Ga's 0.26 Å and its highest filled level lies about 0.4 eV above the valence band)."]}, "run_times": {"this_property": ["The learned potential PET-OMat, relaxations of a supercell with a vacancy (95 atoms, 4 defect positions): 2.2 min on 16 vCPUs (AMD EPYC).", "r²SCAN relaxation in a fixed cell, 8 runs (5 k-points): from 33 s (95 atoms, 5 steps) to 44 s (95 atoms, 6 steps) on 16 vCPUs (AMD EPYC), summing to 5.0 min.", "r²SCAN single point, 20 runs: from 9 s (24 atoms, 72 k-points) to 80 s (95 atoms, 18 k-points) on 16 vCPUs (AMD EPYC), summing to 14 min.", "r²SCAN single point (24 atoms, 20 k-points): 11 s on 4 vCPUs (AMD EPYC).", "Together these used 5.6 vCPU-hours.", "Its runs, timed or not, include those on the perfect crystal, but not any shared ones behind its element's energy."]}}